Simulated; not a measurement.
{"formula": "NaCu2TeCl8", "space_group": "P-1", "property": "band gap", "method": {"name": "HSE06, without phonons or spin–orbit coupling, but for the values that name the coupling", "program": "dft", "known_error": "In our tests on 44 magnetic insulators of 3d metals, HSE06 missed the measured gap, mostly an edge of absorption, by 0.7 eV on average, and was usually too wide."}, "notes": ["The least direct gap is taken within one spin.", "HSE06's band edges were sought on its k-mesh, at points where the ground state's bands lie at or near their edges, and where its own levels pointed to a narrower gap. So a place that symmetry doesn't fix is usually taken from those bands, and is only rough.", "That is with the moments along c, and is only an estimate, since a magnet's band edges may be other states in the two methods.", "Coordinates of k are in the reciprocal axes of the conventional cell.", "The remaining notes are on the crystal's structure and ground state.", "r²SCAN binds monovalent Cu in halides too weakly against divalent Cu and the metal, by 0.3 to 0.5 eV for each Cu atom in our tests against measurement. So it makes the real CuCl, CuBr and CuI unstable, and halides with less Cu too stable.", "r²SCAN+rVV10 can choose the wrong magnetic order, or give one to a crystal that really has none."], "caution": "The crystal's structure or ground state is in some doubt; see the notes after the results.", "values": {"band_gap_eV": 0.82, "gap_type": "indirect", "valence_top_at": "zone-boundary point k = (0.5, 0, −0.5)", "conduction_bottom_at": "zone-boundary point k = (0.5, −0.5, 0)", "least_direct_gap_eV": 0.87, "least_direct_gap_at": "near k = (0.28, −0.56, 0.25)", "band_gap_with_spin_orbit_eV": 0.82, "sizes_of_the_largest_moments_within_atomic_spheres_μB": {"Cu": 0.36}}, "structure": {"cell": {"a": 6.207, "b": 6.395, "c": 7.979, "alpha": 108.67, "beta": 89.54, "gamma": 102.61}, "sites": [["Na", "1a", 0, 0, 0], ["Cu", "2i", 0.5319, 0.3478, 0.8227], ["Te", "1b", 0, 0, 0.5], ["Cl", "2i", 0.1061, 0.7364, 0.2033], ["Cl", "2i", 0.116, 0.7732, 0.6743], ["Cl", "2i", 0.3932, 0.2542, 0.5434], ["Cl", "2i", 0.4323, 0.2695, 0.0681]], "relaxed_in": "r²SCAN+rVV10", "starting_structure": "a calculated one from the Alexandria database"}, "ground_state": {"method": "r²SCAN+rVV10", "program": "dft", "energy_above_hull_meV_per_atom": 43, "band_gap_eV": 0.22, "band_gap_with_spin_orbit_eV": 0.21, "magnetic_order": "ferromagnetic", "kind_of_order_is_decided_in_this_method": false}, "notes_on_the_results": {"notes": ["Both edges belong to the minority spin.", "Spin–orbit coupling doesn't change the gap in r²SCAN+rVV10 on this structure, and so is taken not to change HSE06's.", "The coupling changes the ground state's gap by at most a third, and on average narrows its direct gaps by under a third of the least one, so the bands are taken not to be inverted by it.", "The remaining notes are on the crystal's structure and ground state.", "The crystal's relaxation moved far from the starting structure.", "The crystal's strongest bonds, judged by their lengths, formed layers before its relaxation, and now form a three-dimensional network.", "The magnetic order is undecided, since the lowest states are too close to rank with confidence.", "The gap depends on the order: in r²SCAN+rVV10 and on the same k-points, another state, with opposed spins and no net moment, has a gap that is 0.11 eV wider."]}, "run_times": {"this_property": ["HSE06 single point with band energies, 5 runs (12 atoms, 24 k-points, spin-polarised): from 47 s (bands at 7 k-points) to 2.0 min (bands at 15 k-points) on 16 vCPUs (Intel Xeon), summing to 6.4 min.", "PBEsol+U single point, 2 runs (12 atoms, 12 k-points, spin-polarised): 7 to 9 s each on 4 vCPUs (Intel Xeon).", "PBEsol+U search for the lowest filling of the orbitals (12 atoms, 12 k-points, spin-polarised, light settings): 92 s on 4 vCPUs (Intel Xeon).", "Together these used 1.8 vCPU-hours."]}}